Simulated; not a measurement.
{"formula": "CaIrCu", "space_group": "Imma", "property": "electric field gradients and quadrupole couplings", "method": {"name": "r²SCAN", "program": "dft", "known_error": "These runs use the DFT code's usual PAW data, as the ground state did."}, "notes": ["The gradients are for atoms at rest. Vzz is the tensor's principal value of largest size. A coupling is the size of eQVzz/h, for the isotope's tabulated quadrupole moment Q (Stone, IAEA, INDC(NDS)-0833, 2021).", "Spin–orbit coupling is left out, which can move the gradients at and beside Ir. In our tests it moved some heavy elements' by next to nothing, and Bi's in Bi₂Se₃ by over half.", "The gradients are those of the magnetic state, whose order, uneven filling of the orbitals or slight distortion can give a site a gradient or an asymmetry that the structure's symmetry forbids. Where it makes a site's atoms differ, the largest is given. An NQR line leaves out the hyperfine field of that order, which would split it.", "The remaining notes are on the crystal's structure and ground state.", "The magnetic orders were compared without spin–orbit coupling, which is strong on Ir, and can change which is lowest."], "caution": "Some of these results are doubtful; see the notes after them.", "values": {"sites": {"Ca": {"Vzz_1e21_V_per_m2": -1.41, "asymmetry": 0.9, "isotope": "43Ca", "quadrupole_coupling_size_MHz": 1.39, "highest_NQR_line_MHz": 0.272}, "Ir": {"Vzz_1e21_V_per_m2": -20.4, "asymmetry": 0.04, "Vzz_axis": "at 30° to its shortest bond (to Ir)", "isotope": "191Ir", "quadrupole_coupling_size_MHz": 402, "highest_NQR_line_MHz": 201}, "Cu": {"Vzz_1e21_V_per_m2": -6.64, "asymmetry": 0.04, "isotope": "63Cu", "quadrupole_coupling_size_MHz": 35.3, "highest_NQR_line_MHz": 17.7}}}, "structure": {"cell": {"a": 5.209, "b": 5.264, "c": 7.473}, "sites": [["Ca", "4e", 0, 0.25, 0.6301], ["Ir", "4a", 0, 0, 0], ["Cu", "4c", 0.25, 0.25, 0.25]], "relaxed_in": "r²SCAN", "starting_structure": "a calculated one from the Alexandria database"}, "ground_state": {"method": "r²SCAN", "program": "dft", "energy_above_hull_meV_per_atom": 0, "magnetic_order": "ferromagnetic"}, "notes_on_the_results": {"notes": ["Among the atoms of Ir, Vzz lies along 2 different directions.", "By Löwdin's projections in the DFT code, Ir's d orbitals hold 8.19 electrons, and dxy + dx²−y² − (dxz + dyz)/2 − dz² is +0.30, with z along the axis of Vzz. These counts move charge from anions to cations, so they compare only between sites with like neighbours, and to about 0.03 electron. A positive imbalance makes Vzz more positive, but uneven p orbitals, which aren't counted, often outweigh it.", "The gradient at Ir is less sure than the known error says.", "At Ca and Cu, a coarser mesh of k-points may change the gradient by up to a quarter, or by 0.04 × 10²¹ V/m² where it is small.", "Where the asymmetry is near 1, Vzz's sign and axis say little.", "The remaining notes are on the crystal's structure and ground state.", "DFT often gives a metal weak moments that the real one lacks, so this one's may not be real.", "Spin–orbit coupling takes the ground state's largest spin moment from 0.34 to 0.22 μB."]}, "run_times": {"this_property": ["r²SCAN single point with electric field gradients (6 atoms, 16×16×16 k-mesh, spin-polarised): 2.0 min on 16 vCPUs (Intel Xeon).", "r²SCAN single point with electric field gradients on a coarser k-mesh as a check (6 atoms, 12×12×12 k-mesh, spin-polarised): 2.0 min on 4 vCPUs (Intel Xeon).", "r²SCAN single point (6 atoms, 10×10×10 k-mesh, spin-polarised): 29 s on 16 vCPUs (AMD EPYC).", "Together these used 48 vCPU-minutes."]}}